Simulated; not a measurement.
{"formula": "Ca5Cu2Rh2O12", "space_group": "P1", "property": "Bader charges", "method": {"name": "r²SCAN+U (U = 3 eV on Cu), with Bader's analysis of the density", "program": "our DFT code", "known_error": "In our tests on over 100 crystals, our DFT code's and VASP's mean charges of an element differed by 0.01 e in the median, and by about 0.3 e at most, in perchlorates, where our DFT code's match a calculation with all the electrons."}, "notes": ["Sites are numbered by element in the order of the structure's list, and are given only where an element's atoms differ by 0.05 e or more.", "A Bader charge is not an oxidation state: in a salt it's usually smaller, and in an alloy it also counts how the atoms share the space.", "Our own script averages the atoms' charges, and gives any maximum of the density on a bond between two like atoms of a non-metal or metalloid to those atoms.", "The remaining notes are on the crystal's structure and ground state.", "r²SCAN+U can choose the wrong magnetic order, or give one to a crystal that really has none.", "Where Cu is beyond divalent, the gap and the moments can be false: r²SCAN with a U gave both to LaCuO₃, whose films are paramagnetic metals (Wang et al., arXiv:2504.07369, 2025)."], "caution": "The crystal's structure or ground state is in some doubt; see the notes after the results.", "structure": {"cell": {"a": 6.462, "b": 6.407, "c": 6.4, "alpha": 92.33, "beta": 91.01, "gamma": 91.82}, "sites": [["Ca", "1a", 0, 0, 0], ["Ca", "1a", 0.1144, 0.8702, 0.4982], ["Ca", "1a", 0.4845, 0.2106, 0.784], ["Ca", "1a", 0.616, 0.7055, 0.6441], ["Ca", "1a", 0.8544, 0.489, 0.1319], ["Cu", "1a", 0.4757, 0.7643, 0.2119], ["Cu", "1a", 1.0017, 0.4121, 0.5636], ["Rh", "1a", 0.2346, 0.6011, 0.8873], ["Rh", "1a", 0.727, 0.0977, 0.3839], ["O", "1a", 0.0187, 0.1893, 0.3494], ["O", "1a", 0.1552, 0.3265, 0.9445], ["O", "1a", 0.1771, 0.7189, 0.174], ["O", "1a", 0.2892, 0.5079, 0.6005], ["O", "1a", 0.301, 0.8897, 0.8184], ["O", "1a", 0.4487, 0.9796, 0.4344], ["O", "1a", 0.528, 0.5685, 0.9742], ["O", "1a", 0.6816, 0.1612, 0.1011], ["O", "1a", 0.709, 0.3885, 0.4935], ["O", "1a", 0.7704, 0.7996, 0.2939], ["O", "1a", 0.8014, 0.029, 0.67], ["O", "1a", 0.9489, 0.6418, 0.7835]], "relaxed_in": "r²SCAN+U (U = 3 eV on Cu)", "starting_structure": "a calculated one from the Materials Project"}, "values": {"mean_charges_e": {"Ca": 1.6, "Cu": 1.1, "Rh": 1.74, "O": -1.14}, "charges_of_unlike_sites_e": {"O1": -1.11, "O2": -1.04, "O3": -1.18, "O4": -1.09, "O5": -1.2, "O6": -1.11, "O7": -1.17, "O8": -1.07, "O9": -1.12, "O10": -1.2, "O11": -1.19, "O12": -1.19}, "mean_basin_volumes_Å3": {"Ca": 11.6, "Cu": 11.2, "Rh": 9.9, "O": 13.6}}, "ground_state": {"method": "r²SCAN+U", "program": "our DFT code", "energy_above_hull_meV_per_atom": 82, "magnetic_order": "ferrimagnetic"}, "notes_on_the_results": {"notes": ["The remaining notes are on the crystal's structure and ground state.", "Its opposed Cu and Rh moments are equal, as in an antiferromagnet, and it counts as ferrimagnetic only because no symmetry relates their sites.", "The crystal has moments on Rh, which has no U, and in our tests on such compounds the gap in r²SCAN+U was typically a third of HSE06's.", "The ground state leaves out spin–orbit coupling, which is strong on Rh, and can change or remove the moments, and with them the order and any gap."]}, "run_times": {"this_property": ["Our DFT code, r²SCAN+U single point with Bader charges (21 atoms, 144 k-points, spin-polarised): 1.9 min on 16 vCPUs (AMD EPYC)."]}}